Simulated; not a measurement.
{"formula": "BiAlS2", "space_group": "C2/c", "property": "surface energy and work function", "of": {"face": "(2 0 -1)", "terminations": ["half a plane of Bi, with S at 1.11 Å beneath it as cut", "half a plane of Bi, with S at 1.12 Å beneath it as cut"]}, "method": {"name": "r²SCAN on a slab", "program": "dft", "known_error": "In our r²SCAN tests, work functions were 0.2 eV too low on average and up to 0.7 (37 faces of 16 crystals), and five elements' mean surface energies within 21% of measurement; compounds' are untested."}, "notes": ["The surface stress is rough: in our test on one face of a metal, it went from 0.8 to 1.9 N/m with the mesh and the thickness.", "The cut leaves half of one plane on each side, and a face that ends in a whole plane can have very different values.", "The cut breaks 5.9 Al–S (2.42 Å), 3.0 Bi–Bi (3.37 Å) and 3.0 Bi–S (2.80 Å) bonds per nm², for the two new faces together.", "The slab's two sides differ, so its energy and stress are their means, and any pair of numbers is in the order of the terminations.", "The slab is bare and stoichiometric. A learned potential (PET-OMat) chose its cut and starting positions, from which r²SCAN relaxed it, with its middle held. A reconstruction may have been missed, and no other thickness was tried.", "The values leave out spin–orbit coupling."], "caution": "Some of these results are doubtful; see the notes after them.", "values": {"mean_surface_energy_J_per_m2": 0.39, "work_function_eV": [4.59, 4.6], "mean_tensile_surface_stress_averaged_over_directions_N_per_m": 1.2, "outer_atoms_move_out_from_slab_middle_A": [{"Bi": -0.48}, {"Bi": -0.49}]}, "structure": {"cell": {"a": 16.517, "b": 3.513, "c": 6.126, "beta": 97.52}, "sites": [["Bi", "4e", 0, 0.1985, 0.25], ["Al", "4c", 0.25, 0.25, 0], ["S", "8f", 0.1708, 0.2441, 0.3052]], "relaxed_in": "r²SCAN", "starting_structure": "a calculated one from the Alexandria database", "slab": {"atoms": 48, "thickness_A": 15.6, "surface_cell": {"a": 7.03, "b": 9.78, "gamma": 79.6}}}, "ground_state": {"method": "r²SCAN", "program": "dft", "energy_above_hull_meV_per_atom": 29, "magnetic_order": "none"}, "notes_on_the_results": {"notes": ["The atoms of so soft a crystal can stay where the learned potential left them, with forces under the limit, so the outer atoms' moves are unsure.", "Another cut of this face gives 0.42 J/m².", "Another cut of this face gives 0.47 J/m², as the mean of its two sides."]}, "run_times": {"this_property": ["The learned potential PET-OMat, first guess at the structure, which DFT may not use (8 atoms): 10 s on 4 vCPUs (Intel Xeon).", "The learned potential PET-OMat, screening and relaxations of candidate slabs, 3 runs (at most 112 atoms): from 42 s (1 face) to 4.9 min (15 faces) on 16 vCPUs (AMD EPYC), summing to 6.8 min.", "r²SCAN relaxation in a fixed cell, 5 runs (cell with vacuum): from 55 s (32 atoms, 30 k-points, 8 steps) to 85 s (48 atoms, 24 k-points, 5 steps) on 16 vCPUs (AMD EPYC), summing to 5.4 min.", "r²SCAN single point, 10 runs: from 21 s (8 atoms, 1,232 k-points) to 82 s (48 atoms, 48 k-points, cell with vacuum) on 16 vCPUs (AMD EPYC), summing to 7.5 min.", "Together these used 5.3 vCPU-hours.", "These runs were for 5 cuts of its faces together."]}}